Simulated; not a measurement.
{"formula": "Ba2Cu3O4Cl2", "space_group": "I4/mmm", "property": "relaxed structure and ground state", "method": {"name": "MS2", "program": "VASP 6.6.1", "in_general": "The crystal is relaxed with density functional theory in VASP, a plane-wave PAW code, using MS2, a meta-GGA functional, with spin. DFT starts from a learned potential's guess (PET-MAD or PET-OMat) where that lies near the starting structure, and from the starting structure too where the guess goes far. A few collinear magnetic orders are tried wherever a moment survives, and the relaxation keeps the starting symmetry unless such an order lowers it. All this is at 0 K, for perfectly ordered crystals, without zero-point energy, spin–orbit coupling, a Hubbard U or long-range dispersion forces. VASP gives the energies, forces and stresses, and our own optimiser moves the atoms and the cell, with the stress corrected for the finite cutoff. In our tests, runs on one structure settled in states up to 0.17 eV per atom apart, and volumes were up to 8% too small."}, "values": {"volume_Å3_per_atom": 19.43, "density_g_per_cm3": 4.66, "formation_energy_eV_per_atom": -1.651, "band_gap_eV": 0.2, "least_direct_gap_eV": 1.26, "magnetic_order": "ferrimagnetic", "net_spin_moment_μB_per_formula_unit": 1.0, "largest_atomic_spin_moment_μB": 0.68}, "structure": {"cell": {"a": 5.493, "c": 14.165}, "sites": [["Ba", "4e", 0, 0, 0.3623], ["Cu", "2a", 0, 0, 0], ["Cu", "4c", 0, 0.5, 0], ["O", "8h", 0.2487, 0.2487, 0], ["Cl", "4d", 0, 0.5, 0.25]], "relaxed_in": "MS2", "starting_structure": "a measured one from the Crystallography Open Database", "before_relaxation": {"space_group": "I4/mmm", "cell": {"a": 5.517, "c": 13.808}, "sites": [["Ba", "4e", 0, 0, 0.36], ["Cu", "2a", 0, 0, 0], ["Cu", "4c", 0, 0.5, 0], ["O", "8h", 0.25, 0.25, 0], ["Cl", "4d", 0, 0.5, 0.25]]}}, "measured": ["Measured at an unlisted temperature: a = 5.517 Å and c = 13.808 Å (Kipka and Müller-Buschbaum, Zeitschrift für anorganische und allgemeine Chemie, 1976; COD 2002172). The relaxed volume is 1.7% larger. In the measured cell, the relaxed fractional coordinates put every atom within 0.04 Å of its measured place."], "notes_on_the_results": {"notes": ["Relaxed Ba₂Cu₃O₄Cl₂: space group I4/mmm, 11 atoms in the primitive cell, 19.43 Å³ per atom, 4.66 g/cm³", "Neighbours: Ba has 4 O at 2.76 Å and 4 Cl at 3.17 Å. Cu1 has 4 O at 1.93 Å [CuO₄ square]. Cu2 has 4 O at 1.94 Å [CuO₄ square]. O has 3 Cu (1 at 1.93 and 2 at 1.94 Å) and 2 Ba at 2.76 Å. Cl has 4 Ba at 3.17 Å. The shortest Cu–Cu distance is 2.75 Å, Ba–Cu 3.37 Å and Ba–Ba 3.90 Å.", "Formation energy: −1.651 eV per atom, from bcc Ba (space group Im-3m), fcc Cu (space group Fm-3m), O₂ molecules and Cl₂ molecules.", "Magnetism: undecided, since the lowest states are too close to rank with confidence. One has opposed spins and no net moment, and the results here are for another, which is ferrimagnetic, with a net moment of 1.00 μB per formula unit (μ₀M = 0.055 T). Spins are opposed in half of the Cu1–Cu2 pairs at 2.75 Å and in all of the Cu2–Cu2 pairs at 3.88 Å. The pairs that O bridges at over 140° are Cu–O–Cu at 3.88 Å (179°), all opposed. The moments within atomic spheres, whose radii are about 0.4 of each atom's shortest bond and so grow with it, are Cu1 0.68, Cu2 ±0.58, O 0.08 μB.", "This is the lowest state found from ten collinear starts. On the structure relaxed from parallel spins, rougher runs with fewer k-points give the states these energies in meV per Cu, by the share of pairs that are opposed: this order (half of Cu1–Cu2 at 2.74 Å, all of Cu2–Cu2 at 3.88 Å and all at 7.12 Å), −102; half of Cu1–Cu2 at 2.74 Å, all of Cu2–Cu2 at 3.88 Å and none at 7.12 Å, −97; half of Cu1–Cu2 at 2.74 Å, half of Cu2–Cu2 at 3.88 Å and all at 7.12 Å, −33; parallel (0.2 to 0.7 μB on Cu), 0. With each relaxed and with the full k-points, this state lies 102 meV per Cu below parallel spins. The list leaves out further states, from −33 up.", "Band gap (MS2): 0.20 eV, indirect, from the zone-boundary point k = (0, 0, 1) to the zone-boundary point k = (0.5, 0.5, 0.5). Both edges belong to the majority spin. The least direct gap within one spin is 1.26 eV, at the zone-boundary point k = (0.5, 0.5, 0.5). Here k is in the reciprocal axes of the conventional cell."]}, "run_times": {"this_calculation": ["VASP, MS2 single point, 7 runs (11 atoms, light settings): from 3.0 min (75 k-points) to 7.8 min (75 k-points, spin-polarised) on 4 vCPUs, summing to 35 min.", "VASP, MS2 single point, 9 runs (spin-polarised): from 5.2 min (11 atoms, 200 k-points) to 14 min (22 atoms, 64 k-points) on 16 vCPUs, summing to 73 min.", "The learned potential PET-OMat, finite-difference Hessian to precondition DFT's relaxation, 4 runs: from 7 s to 11 s (both of those: 11 atoms) on 4 vCPUs, summing to 35 s.", "VASP, MS2 relaxation, 3 runs (11 atoms, spin-polarised): from 12 min (75 k-points, 3 steps) to 24 min (147 k-points, 4 steps) on 16 vCPUs, summing to 57 min.", "VASP, MS2 relaxation (22 atoms, 64 k-points, spin-polarised, 3 steps): 34 min on 32 vCPUs (AMD EPYC).", "VASP, MS2 single point with band energies (11 atoms, 128 k-points, bands at 131 k-points, spin-polarised): 12 min on 16 vCPUs (AMD EPYC).", "Together these used 58 vCPU-hours."]}}